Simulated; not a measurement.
{"formula": "Ti4V3Cr5", "space_group": "Amm2", "property": "electric field gradients and quadrupole couplings", "method": {"name": "r²SCAN", "program": "dft", "known_error": "In our tests on 74 crystals, none a known magnet or with a U, 83 quadrupole couplings lay typically 10% from the measured ones, but small ones can be far off, and in four salts with nearly degenerate d orbitals Fe's Mössbauer splittings were mostly 1.6 to 3 times too large."}, "notes": ["The gradients are for atoms at rest. Vzz is the tensor's principal value of largest size. A coupling is the size of eQVzz/h, for the isotope's tabulated quadrupole moment Q (Stone, IAEA, INDC(NDS)-0833, 2021). A site's number counts its element's sites in the structure's order.", "The gradients are those of the magnetic state, whose order, uneven filling of the orbitals or slight distortion can give a site a gradient or an asymmetry that the structure's symmetry forbids. Where it makes a site's atoms differ, the largest is given. An NQR line leaves out the hyperfine field of that order, which would split it.", "The remaining notes are on the crystal's structure and ground state.", "r²SCAN puts the magnetic metals Cr, Fe and Co too low in energy beside many of their compounds, so one that has been made can seem unstable, most of all where that element is among its competing phases."], "caution": "Some of these results are doubtful; see the notes after them.", "values": {"sites": {"Ti1": {"Vzz_1e21_V_per_m2": 0.72, "asymmetry": 0.5, "isotope": "49Ti", "quadrupole_coupling_size_MHz": 4.28, "highest_NQR_line_MHz": 0.893}, "Ti2": {"Vzz_1e21_V_per_m2": 1.07, "asymmetry": 0.01, "isotope": "49Ti", "quadrupole_coupling_size_MHz": 6.36, "highest_NQR_line_MHz": 1.36}, "V1": {"Vzz_1e21_V_per_m2": -0.49, "asymmetry": 0.19, "Vzz_axis": "along b", "isotope": "51V", "quadrupole_coupling_size_MHz": 0.611, "highest_NQR_line_MHz": 0.13}, "V2": {"Vzz_1e21_V_per_m2": 1.22, "asymmetry": 0.08, "Vzz_axis": "at 31° to its shortest bond (to Cr)", "isotope": "51V", "quadrupole_coupling_size_MHz": 1.54, "highest_NQR_line_MHz": 0.329}, "Cr1": {"Vzz_1e21_V_per_m2": 0.77, "asymmetry": 0.97, "isotope": "53Cr", "quadrupole_coupling_size_MHz": 2.78, "highest_NQR_line_MHz": 1.59}, "Cr2": {"Vzz_1e21_V_per_m2": -1.19, "asymmetry": 0.73, "isotope": "53Cr", "quadrupole_coupling_size_MHz": 4.31, "highest_NQR_line_MHz": 2.34}, "Cr3": {"Vzz_1e21_V_per_m2": -1.5, "asymmetry": 0.48, "isotope": "53Cr", "quadrupole_coupling_size_MHz": 5.43, "highest_NQR_line_MHz": 2.82}}}, "structure": {"cell": {"a": 7.986, "b": 4.87, "c": 8.55}, "sites": [["Ti", "4c", 0.1916, 0, 0], ["Ti", "4c", 0.316, 0, 0.3321], ["V", "2a", 0, 0, 0.4927], ["V", "4c", 0.2534, 0, 0.6676], ["Cr", "2b", 0.5, 0, 0.8385], ["Cr", "4d", 0, 0.2444, 0.2502], ["Cr", "4e", 0.5, 0.2428, 0.0804]], "relaxed_in": "r²SCAN", "starting_structure": "a guess, made by putting other elements into another crystal's structure, and relaxing or resizing it with learned potentials"}, "ground_state": {"method": "r²SCAN", "program": "dft", "energy_above_hull_meV_per_atom": 87, "magnetic_order": "antiferromagnetic", "kind_of_order_is_decided_in_this_method": false}, "notes_on_the_results": {"notes": ["At V1, a coarser mesh of k-points changes the gradient by 10%.", "By Löwdin's projections, V1's d orbitals hold 4.05 electrons, and dxy + dx²−y² − (dxz + dyz)/2 − dz² is +0.05, with z along the axis of Vzz; V2's d orbitals hold 4.03 electrons, and dxy + dx²−y² − (dxz + dyz)/2 − dz² is −0.14, with z along the axis of Vzz. These counts move charge from anions to cations, so they compare only between sites with like neighbours, and to about 0.03 electron. A positive imbalance makes Vzz more positive, but uneven p orbitals, which aren't counted, often outweigh it.", "At Ti1, Ti2, Cr1, Cr2 and Cr3, a coarser mesh of k-points may change the gradient by up to a quarter, or by 0.04 × 10²¹ V/m² where it is small.", "Where the asymmetry is near 1, Vzz's sign and axis say little.", "The remaining notes are on the crystal's structure and ground state.", "The magnetic order is undecided, since the lowest states are too close to rank with confidence. DFT often gives a metal weak moments that the real one lacks, so this one's may not be real."]}, "run_times": {"this_property": ["r²SCAN single point with electric field gradients, 2 runs (12 atoms, spin-polarised): 2.7 min (600 k-points) and 4.6 min (1,200 k-points) on 16 vCPUs (AMD EPYC).", "r²SCAN single point (12 atoms, 600 k-points, spin-polarised): 3.8 min on 16 vCPUs (AMD EPYC).", "Together these used 3.0 vCPU-hours."]}}